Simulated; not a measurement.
{"formula": "CaAuZnGa2", "space_group": "Imm2", "property": "relaxed structure and formation energy", "method": {"name": "r²SCAN", "program": "our DFT code", "known_error": "On alloys and other crystals with few anions or none in our tests, it missed measured formation enthalpies by 0.05 eV per atom and volumes by 1.5% on average. Its competing phases and elements may have used any of our builds. Put on one zero, their energies agreed within 0.13 meV per atom in nine of ten, but about one magnetic run in fifty ended in another state."}, "notes": ["A learned potential took the relaxation's first steps, and DFT finished it. No distortion of lower symmetry was looked for, except any that an order of spins or orbitals brings, so the crystal may be unstable against one.", "The values with spin–orbit coupling rest on a further run, with no atom moved. All the others leave it out. In our tests on six compounds, our DFT code and VASP differed by 0.01 eV per atom on average in the coupling's effect on the formation energy.", "The hull is built from a list of measured and predicted phases of these elements, in the same method. Most of those were relaxed by a learned potential and then loosely by DFT, which in a few left the potential's cell as it was.", "In our tests the cohesive energies of 22 transition metals missed by 0.4 eV per atom on average, and a compound carries its elements' errors in proportion.", "The states at the Fermi level are averaged over about 0.1 eV.", "A label such as Ga1 counts that element's sites, in the structure's order.", "The formation energy is relative to fcc Ca, fcc Au, hcp Zn and α-Ga.", "Our list of phases has no other structure of this formula, so none was compared."], "values": {"formation_energy_eV_per_atom": -0.528, "energy_above_hull_meV_per_atom": 4, "cohesive_energy_eV_per_atom": 3.06, "band_gap_eV": 0.0, "states_at_fermi_level_per_eV_per_atom": 0.36, "unenhanced_sommerfeld_coefficient_mJ_per_K2_per_mol_of_atoms": 0.85, "density_g_per_cm3": 7.5, "volume_Å3_per_atom": 19.56, "magnetic_order": "none", "formation_energy_with_spin_orbit_eV_per_atom": -0.54, "band_gap_with_spin_orbit_eV": 0.0, "states_at_fermi_level_with_spin_orbit_per_eV_per_atom": 0.36, "dimensions_of_bonding": 3, "is_polar": true, "nearest_neighbours_Å": {"Au–Ga": 2.52, "Zn–Ga": 2.55, "Ga–Ga": 2.57, "Ca–Au": 3.21}, "neighbours": {"Ca": "4 Au at 3.21 Å, 8 Ga (4 at 3.23, 2 at 3.47 and 2 at 3.51 Å) and 4 Zn (2 at 3.42 and 2 at 3.56 Å)", "Au": "3 Ga (1 at 2.52 and 2 at 2.62 Å), 2 Zn at 2.64 Å and 4 Ca at 3.21 Å", "Zn": "6 Ga (2 at 2.55 and 4 at 2.96 Å), 2 Au at 2.64 Å and 4 Ca (2 at 3.42 and 2 at 3.56 Å) [distorted cuboctahedron]", "Ga1": "1 Au at 2.52 Å, 2 Zn at 2.55 Å, 2 Ga at 2.57 Å and 4 Ca at 3.23 Å", "Ga2": "2 Ga at 2.57 Å, 2 Au at 2.62 Å, 4 Zn at 2.96 Å and 4 Ca (2 at 3.47 and 2 at 3.51 Å) [distorted cuboctahedron]"}, "lowest_mixture_of_other_formulas": [{"formula": "CaAuGa3", "space_group": "Cmcm", "share_of_atoms": 0.56, "formation_energy_eV_per_atom": -0.56, "structure_is_by_analogy": true}, {"formula": "CaAuGa", "space_group": "Imm2", "share_of_atoms": 0.193, "formation_energy_eV_per_atom": -0.776, "structure_is_by_analogy": true}, {"formula": "Ca4Zn51", "space_group": "R-3", "share_of_atoms": 0.164, "formation_energy_eV_per_atom": -0.196, "structure_is_from": "the Materials Project"}, {"formula": "CaAu2Zn4", "space_group": "P4_2/mnm", "share_of_atoms": 0.084, "formation_energy_eV_per_atom": -0.439, "structure_is_from": "Alexandria"}], "energy_above_that_mixture_meV_per_atom": 4}, "structure": {"cell": {"a": 4.151, "b": 4.219, "c": 11.171}, "sites": [["Ca", "2a", 0, 0, 0], ["Au", "2a", 0, 0, 0.3893], ["Zn", "2b", 0, 0.5, 0.7438], ["Ga", "2a", 0, 0, 0.6152], ["Ga", "2b", 0, 0.5, 0.2506]], "relaxed_in": "r²SCAN", "before_relaxation": {"source": "a calculated one from the Alexandria database", "space_group": "Imm2", "cell": {"a": 4.18, "b": 4.231, "c": 11.434}, "sites": [["Ca", "2a", 0, 0, 0], ["Au", "2a", 0, 0, 0.3919], ["Zn", "2b", 0, 0.5, 0.7457], ["Ga", "2a", 0, 0, 0.6143], ["Ga", "2b", 0, 0.5, 0.2515]]}}, "notes_on_the_results": {"notes": ["The CaAuGa in the mixture lies 7 meV per atom below a measured form, which is in space group Pnma (COD 1510615).", "The relaxed crystal is itself among the listed phases, one from Alexandria.", "No lower state came from starting with parallel spins."]}, "run_times": {"relaxation_and_ground_state": ["The learned potential PET-MAD, first guess at the structure, which DFT may not use (5 atoms): 13 s on 4 vCPUs (Intel Xeon).", "Our DFT code, r²SCAN single point, 5 runs (5 atoms): from 8 s (432 k-points, light settings) to 18 s (864 k-points) on 4 vCPUs (AMD EPYC), summing to 61 s.", "Our DFT code, r²SCAN relaxation (5 atoms, 392 k-points, 6 steps): 17 s on 4 vCPUs (AMD EPYC).", "Our DFT code, r²SCAN relaxation (5 atoms, 864 k-points, 5 steps): 14 s on 16 vCPUs (AMD EPYC).", "Our DFT code, r²SCAN single point with band energies (5 atoms, 480 k-points, bands at 331 k-points): 24 s on 4 vCPUs (AMD EPYC).", "Our DFT code, r²SCAN single point with density of states (5 atoms, 243 k-points, 1,944-point k-mesh for the density of states): 17 s on 4 vCPUs (AMD EPYC).", "Our DFT code, r²SCAN+SOC single point with density of states (5 atoms, 243 k-points, 1,944-point k-mesh for the density of states): 24 s on 16 vCPUs (AMD EPYC).", "Together these used 19 vCPU-minutes."]}}